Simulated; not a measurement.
{"property": "segregation of a dopant, solute or vacancy to a planar fault", "host": "Al", "host_structure": "fcc", "fault": "intrinsic stacking fault on (1 1 1)", "guest": "P on a site of Al", "series": ["Guests on sites of Al at the intrinsic stacking fault on (1 1 1) in fcc Al"], "definition": "A segregation energy is that of the cell with the guest at a site, less that with it at the reference, 12.7 Å from the fault's middle. A negative one means that the fault binds the guest.", "method": "r²SCAN in VASP 6.6.1, with plane waves and PAW, in a fixed periodic cell of 132 sites, in which the faults lie 25 Å apart and the guest 9.8 Å from its images. The learned potential PET-MAD, which knows no charge, relaxed 15 starts, with the guest or its neighbours pushed off each site. r²SCAN relaxed every atom, from each ideal site and from a form off it, with no shake to break a start's symmetry. It took the PAW files Al and P, and our own optimiser moved the atoms. Any Bader charges are critic2's, on VASP's grid, and any moments are within the PAW spheres. The plane waves had a cutoff of 350 eV, with Gaussian smearing of 0.2 eV, and energies are taken to zero width. It was relaxed on 4×4×1 k-points, and its energy is on 10×10×3. Each final structure was run with and without spin, on the coarser mesh, and the lower state kept. PBEsol and RPBE repeated the main sites as single points on r²SCAN's structures, at 350 and 350 eV. The structures were scaled by 1.007 for PBEsol and 1.018 for RPBE, which brings the pure host to that functional's own volume. There is no spin–orbit coupling, and no vibration or temperature. Neighbours are listed out to 3.44 Å, or to 1.22 times the nearest one's distance if that is more. The clean fault's and the perfect crystal's values are from smaller cells, with their own meshes and cutoffs.", "known_errors": "No segregation energy has been checked directly. The changes that they imply in an intrinsic fault's energy missed their check against four measured alloys of Cu and Ag, with 5 to 10% of solute: all fell, as measured, but the median error was 75% (8 mJ/m²), and the three of Cu fell too far. Wider or longer cells, or denser k-meshes, moved the energies of ten substitutional solutes in nonmagnetic elemental metals by 0.005 eV (5%) on average, and at most by 0.02. Larger cells weren't tried in compounds. A search with three times the starts and no symmetry changed one of 13 cases drawn at random, none of them an interstitial, by over 0.01 eV. That was Ni in TiN, by 0.06, which can leave its site in several directions. A metal's expansion is an estimate, corrected by the finer mesh's stress and a guessed stiffness, and can differ by 0.05 Å from its relaxed structure's. Any checks and tests that are quoted were made in another program, our DFT code, on like cells. On six nonmagnetic solutes in metals, the two programs' segregation energies differed on average by 0.005 eV (6%) in r²SCAN, and 0.006 (9%) in PBEsol and RPBE.", "segregation_energy_on_the_site_nearest_the_fault's_middle_eV": {"r2SCAN": -0.106, "PBEsol": -0.086, "RPBE": -0.088}, "agreement": "The methods agree on the sign. They span 0.02, or 21% of their mean size.", "sites": [{"height_ang": -1.17, "segregation_energy_eV": {"r2SCAN": -0.106, "PBEsol": -0.086, "RPBE": -0.088}, "r2SCAN": {"without_the_guest": {"stacking": "hexagonal", "neighbours_ang": "6 Al at 2.821, 3 Al at 2.832, 3 Al at 2.846"}, "neighbours_ang": "3 Al at 2.699, 6 Al at 2.820, 3 Al at 2.962", "move_off_the_site_ang": 0.17, "bader_charge_e": -1.8, "segregation_on_the_coarser_mesh_eV": -0.041}}, {"height_ang": -3.48, "segregation_energy_eV": {"r2SCAN": -0.033, "PBEsol": -0.025, "RPBE": -0.03}, "r2SCAN": {"without_the_guest": {"stacking": "cubic", "neighbours_ang": "3 Al at 2.816, 6 Al at 2.821, 3 Al at 2.832"}, "neighbours_ang": "3 Al at 2.672, 6 Al at 2.824, 3 Al at 2.968", "move_off_the_site_ang": 0.19, "bader_charge_e": -1.8, "segregation_on_the_coarser_mesh_eV": 0.028}}, {"height_ang": -5.78, "segregation_energy_eV": {"r2SCAN": -0.028}, "r2SCAN": {"without_the_guest": {"stacking": "cubic", "neighbours_ang": "3 Al at 2.816, 9 Al at 2.821"}, "neighbours_ang": "2 Al at 2.742, 1 Al at 2.746, 3 Al at 2.814, 3 Al at 2.821, 2 Al at 2.884, 1 Al at 2.892", "move_off_the_site_ang": 0.09, "bader_charge_e": -1.8, "segregation_on_the_coarser_mesh_eV": 0.003}}, {"height_ang": -10.39, "segregation_energy_eV": {"r2SCAN": 0.011}, "r2SCAN": {"without_the_guest": {"stacking": "cubic", "neighbours_ang": "12 Al at 2.822"}, "neighbours_ang": "2 Al at 2.800, 1 Al at 2.805, 5 Al at 2.812, 3 Al at 2.821, 1 Al at 2.826", "move_off_the_site_ang": 0.01, "bader_charge_e": -1.7, "segregation_on_the_coarser_mesh_eV": 0.021}}, {"height_ang": -12.69, "role": "the reference", "stands_at_eV": 0.0, "r2SCAN": {"without_the_guest": {"stacking": "cubic", "neighbours_ang": "12 Al at 2.822"}, "neighbours_ang": "3 Al at 2.798, 2 Al at 2.808, 4 Al at 2.814, 1 Al at 2.823, 2 Al at 2.829", "move_off_the_site_ang": 0.02, "bader_charge_e": -1.7}}], "change_in_the_fault's_energy_for_each_percent_of_those_sites_mJ_per_m2": {"about": "It's an estimate for dilute guests spread at random, with no segregation. One part sums the energies on the 6 atomic planes of Al nearest the fault, and is uncertain by about 1.5, from the reference alone. The other is from the clean fault's energies in our DFT code under biaxial strains of ±2%, as each per cent changes the lattice by −0.037%, taken as alike along all axes.", "r2SCAN": -7.7, "its_parts": {"from_the_sites": -7.8, "from_the_lattice": 0.0}}, "relaxation_volume_at_the_reference_from_the_cell's_pressure_r2SCAN_ang3": -1.8, "clean_fault_r2SCAN": {"energy_mJ_per_m2": 161, "expansion_along_the_normal_ang": 0.05, "volume_for_each_site_ang3": 15.9}, "perfect_crystal_r2SCAN": {"space_group": "Fm-3m (225)", "unstrained_cell_to_which_the_indices_refer": {"a_ang": 3.989, "b_ang": 3.989, "c_ang": 3.989, "alpha": 90.0, "beta": 90.0, "gamma": 90.0}, "bulk_modulus_at_fixed_shape_and_sites_GPa": 93}, "structures_r2SCAN": {"about": "The atoms are those nearest the guest, in Å from it, with z along the fault's normal.", "cell_ang": [[8.462, -4.885, 0.0], [0.0, 9.771, 0.0], [0.0, 0.0, 25.387]], "at_a_height_of_-1.17_ang": ["P 0.000 0.000 0.000", "Al 1.424 0.822 -2.140", "Al 0.000 -1.644 -2.140", "Al -1.424 0.822 -2.140", "Al 1.413 2.434 0.173", "Al 2.815 0.007 0.173", "Al -1.402 -2.441 0.173", "Al 1.402 -2.441 0.173", "Al -2.815 0.007 0.173", "Al -1.413 2.434 0.173", "Al 1.406 0.812 2.478", "Al 0.000 -1.623 2.478", "Al -1.406 0.812 2.478", "Al -2.815 -1.625 -2.136", "Al 2.815 -1.625 -2.136", "Al 0.000 3.250 -2.136", "Al -2.807 -1.621 2.486", "Al 2.807 -1.621 2.486", "Al 0.000 3.241 2.486", "Al -1.407 -0.812 -4.435", "Al 0.000 1.624 -4.435", "Al 1.407 -0.812 -4.435", "Al 0.000 0.000 4.798", "Al 1.408 -4.080 -2.133", "Al -2.829 3.260 -2.133", "Al -4.223 -2.438 0.178", "Al 0.000 4.876 0.178", "Al 4.223 -2.438 0.178", "Al 1.407 -4.083 2.498", "Al -2.832 3.260 2.498"], "at_the_reference": ["P 0.000 0.000 0.000", "Al -1.391 -0.802 2.290", "Al -1.392 -2.427 -0.003", "Al -2.800 0.012 -0.003", "Al 0.015 -1.613 -2.296", "Al -1.393 0.825 -2.295", "Al 1.423 -2.426 -0.002", "Al 1.424 -0.802 2.289", "Al 0.016 1.637 2.289", "Al -1.391 2.448 -0.002", "Al 1.423 0.825 -2.294", "Al 2.828 0.012 -0.003", "Al 1.422 2.447 -0.003", "Al -2.795 -1.610 -2.297", "Al 0.016 -3.234 2.292", "Al -2.794 1.633 2.292", "Al 2.825 -1.610 -2.296", "Al 0.015 3.256 -2.296", "Al 2.826 1.633 2.291", "Al -4.214 -2.431 -0.002", "Al -2.808 -3.246 2.294", "Al -4.217 -0.806 2.294", "Al -1.394 -4.063 -2.299", "Al 0.015 -4.874 -0.002", "Al 0.018 -1.612 4.601", "Al -4.219 0.830 -2.299", "Al -1.388 0.823 4.601", "Al -1.391 -0.799 -4.606", "Al -4.215 2.454 -0.002", "Al 1.423 -4.063 -2.299"]}, "run_times": ["r²SCAN relaxation of the perfect crystal, in VASP (1 atoms): 258 s on 16 vCPUs (AMD EPYC).", "r²SCAN relaxation of a fault, with single points of it and of the perfect crystal, in VASP (11 atoms): 968 s on 32 vCPUs (AMD EPYC).", "a search of a guest's sites and forms on the learned potential PET-MAD (132 atoms): 51 s on 16 vCPUs (AMD EPYC).", "r²SCAN runs of the wide cell without a guest, in VASP, 2 runs (132 atoms): 2,496 to 4,060 s each on 32 vCPUs (AMD EPYC).", "r²SCAN relaxation and single point of a guest at one site, in VASP, 10 runs (132 atoms): 2,570 to 12,653 s each on 32 vCPUs (AMD EPYC).", "PBEsol search for the perfect crystal's volume, in VASP (1 atoms): 50 s on 16 vCPUs (AMD EPYC).", "PBEsol single points on r²SCAN's structures, in VASP, 3 runs (132 atoms): 864 to 5,328 s each on 32 vCPUs (AMD EPYC).", "RPBE search for the perfect crystal's volume, in VASP (1 atoms): 55 s on 16 vCPUs (AMD EPYC).", "RPBE single points on r²SCAN's structures, in VASP, 3 runs (132 atoms): 1,336 to 5,434 s each on 32 vCPUs (AMD EPYC, Intel Xeon)."]}